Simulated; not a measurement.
{"formula": "Rb2NaBP2", "space_group": "C2/m", "property": "Bader charges", "method": {"name": "r²SCAN+rVV10, with Bader's analysis of the density", "program": "our DFT code", "known_error": "In our tests on over 100 crystals, our DFT code's and VASP's mean charges of an element differed by 0.01 e in the median, and by about 0.3 e at most, in perchlorates, where our DFT code's match a calculation with all the electrons."}, "notes": ["Sites are numbered by element in the order of the structure's list, and are given only where an element's atoms differ by 0.05 e or more.", "A Bader charge is not an oxidation state: in a salt it's usually smaller, and in an alloy it also counts how the atoms share the space.", "Our own script averages the atoms' charges, and gives any maximum of the density on a bond between two like atoms of a non-metal or metalloid to those atoms.", "The remaining notes are on the crystal's structure and ground state.", "The gap in r²SCAN+rVV10 is typically 20 to 30% too narrow, by our tests."], "values": {"mean_charges_e": {"Rb": 0.77, "Na": 0.81, "B": -1.08, "P": -0.64}, "charges_of_unlike_sites_e": {"P1": -0.67, "P2": -0.61}, "mean_basin_volumes_Å3": {"Rb": 30.2, "Na": 10.7, "B": 19.0, "P": 40.2}}, "structure": {"cell": {"a": 12.44, "b": 5.136, "c": 12.42, "beta": 119.77}, "sites": [["Rb", "4i", 0.0849, 0, 0.404], ["Rb", "4i", 0.3335, 0, 0.8242], ["Na", "4i", 0.3375, 0, 0.1289], ["B", "2a", 0, 0, 0], ["B", "2d", 0, 0.5, 0.5], ["P", "4i", 0.0826, 0, 0.9177], ["P", "4i", 0.3498, 0, 0.3679]], "relaxed_in": "r²SCAN+rVV10", "starting_structure": "a calculated one from the Open Quantum Materials Database"}, "ground_state": {"method": "r²SCAN+rVV10", "program": "our DFT code", "energy_above_hull_meV_per_atom": 0, "magnetic_order": "none"}, "run_times": {"this_property": ["Our DFT code, r²SCAN+rVV10 single point with Bader charges (12 atoms, 128 k-points): 7 s on 16 vCPUs (AMD EPYC)."]}}